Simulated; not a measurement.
{"title": "SiH₂* → SiH* + H*, bridging the two atoms of one dimer (Si and Si) on Si(001)-2×1, with one C atom just under the site", "sort": "decomposition of an adsorbed fragment", "process": "epitaxy on Si from the vapour, or its doping, pretreatment or contamination", "equation": "SiH₂* → SiH* + H*", "surface": "Si(001)-2×1, with one C atom just under the site: rows of dimers, eight to a cell. It is clean but for the reacting site. The site is the two atoms of one dimer (Si and Si), which the group bridges. In the equation, * marks a group on the surface.", "series": [{"series": "decomposition of an adsorbed fragment, as a guest atom changes (reaction: SiH₂* → SiH* + H*; crystal: Si; face: (001)-2×1; cover of the other sites: none; bridging the two atoms of one dimer (Si and Si))", "what_changes": "a guest atom", "here": "with one C atom just under the site"}, {"series": "decomposition of an adsorbed fragment, as the site changes (reaction: SiH₂* → SiH* + H*; crystal: Si; face: (001)-2×1; cover of the other sites: none; a guest atom: with one C atom just under the site)", "what_changes": "the site", "here": "bridging the two atoms of one dimer (Si and Si)"}], "method": {"slab": "The slab has 7 atomic layers, and was built at the bulk's r²SCAN+rVV10 lattice constants. Its lowest two layers are held, as is the underside's ending of H. The top's reconstruction and cover were chosen, and weren't tested against others. For this record DFT relaxed all but the 64 held atoms of the slab's 147 (Si₁₁₂CH₃₄), in a periodic cell of 15.37 by 15.37 Å at 90° (2.36 nm²) that is 25 Å high.", "dft": "Plane-wave PAW DFT in our DFT code, with a cutoff of 510 eV (around which the plane waves fade out), the single k-point (0.25, 0.25), Gaussian smearing of 0.02 eV and a dipole correction. Structures were converged on r²SCAN+rVV10's own forces, to 0.03 eV/Å unless a doubt says otherwise, by our optimiser, in which a learned potential only chooses the next point. Each energy is then a single point with a search for lower electronic states, magnetic ones included. The values in HSE06-D3(BJ), rev-vdW-DF2 and RPBE are such single points on r²SCAN+rVV10's structures, and not those methods' own minima or saddles. RPBE has no dispersion term, so can put a state that dispersion binds, as it does a large adsorbed molecule, far too high.", "search": "Paths were searched with the potential PET-MAD (PET-MAD-S 1.6, learned from r²SCAN without spin), with D3(BJ) added. From 4 choices of reacting atoms it relaxed 292 poses with the bonds half made, tried to climb from 11 of them to saddles, and drove the bonds from 30 other starts, and found 40 paths, repeats included. 3 of the lowest paths were then tried in DFT. A path, or another reaction altogether, may exist.", "zero_point_terms": "They are harmonic, from the vibrations of 9 atoms at and around the reacting bonds, with all the others held. Each is for r²SCAN+rVV10's own states, and needn't suit a method whose value is between others.", "warnings": "The optimiser's points go through the program's interface for dynamics, which can warn of a trajectory's energy whenever the search jumps to an unrelated structure. A real change of electronic state at a given structure shows against its single point, and is then listed as a doubt."}, "known_errors": ["This sort of step missed our check against measurements. Against a barrier that we estimated from the measured lifetime of SiH₃ on Si(001) and an assumed prefactor, with zero-point terms added and the lowest of our mechanisms, r²SCAN+rVV10 was 0.34 eV too low (36% of its size). On the same structures the error was 0.34 eV (37%) in HSE06-D3(BJ), 0.53 eV (56%) in rev-vdW-DF2, 0.40 eV (43%) in RPBE.", "In 94 random steps of this kind, a second search with two to four times the tries found a path more than 0.1 eV lower, or one with no barrier, in 6, where barriers averaged 1.0 eV. Six slower ones hadn't ended, and neither search can find a mechanism that wasn't among its routes.", "On our structures, mostly of non-metals, VASP's single points repeated 133 of r²SCAN+rVV10's barriers to 0.008 eV on average (1% of their mean size), and 159 reaction energies to 0.012 eV (1%). A finer k-mesh moved such values by under 0.01 eV on average (under 1%), and by 0.17 eV at most.", "Energies are electronic ones, extrapolated to no smearing, with no zero-point, thermal or entropy terms and no spin–orbit coupling. They hold for this slab and coverage, and the slab's size wasn't varied for this case."], "reacting_bonds": {"where_the_product's_search_began": "the group's H moves to a surface Si atom that is two bonds from its site", "bonds_to_form": ["H147–Si8"], "bonds_to_break": ["Si145–H147"]}, "outcome": "No path for this step was found, so the barrier is unknown. One search ended thus: “The search hadn't ended after 540 DFT calculations.” The product is the lowest that a separate search with the potential found, relaxed by DFT.", "values": [{"quantity": "barrier", "definition": "No path was found.", "eV": null}, {"quantity": "reaction energy", "definition": "The energy of the surface after the step less that of the surface before the step. It's negative where the step releases energy. The surface after is the lowest of 2 relaxed forms.", "eV": {"r²SCAN+rVV10": -0.51, "HSE06-D3(BJ)": -0.48, "rev-vdW-DF2": -0.46, "RPBE": -0.42}, "agreement": "The slab's 3 methods with dispersion agree on the sign, and span 0.05 eV, or 10% of r²SCAN+rVV10's value. RPBE, without dispersion, has the same sign as r²SCAN+rVV10.", "zero_point_term_to_add_eV": {"r²SCAN+rVV10": 0.0}}], "notes": ["HSE06-D3(BJ)'s values are less sure, since the program warned of the surface before the step and the surface after the step (dispersion reference change)."], "states": {"about": "All of these are r²SCAN+rVV10's, unless a key names another method. An atom's number is its place in the cell, and a bonded neighbour is any atom within about 1.3 times the sum of the covalent radii, which at a saddle can be a mere contact. Energies count from the surface before the step, with any arriving gas far away. Stiff vibrations are the harmonic ones above 1300 cm⁻¹, of the atoms around the reacting bonds alone. Bader's charges are left out where their basins were doubtful, and on a slab with covalent bonds between like atoms, where their signs can mislead. Löwdin's are on another scale, and are too positive by the electrons that their orbitals miss, as their mean shows. A slab's gap and edges are those of the whole thin slab at its k-points, surface states and underside included, so they aren't the material's own. Those points omit Γ, so they can overstate even the slab's gap, and serve only to compare states. The dipole is the whole cell's, and is positive where its positive end is on top.", "in_order": [{"state": "the surface before the step", "is": "a minimum", "energy_eV": 0.0, "lengths_Å": {"H147–Si8": 3.51, "Si145–H147": 1.48}, "stiff_vibrations_per_cm": [2195, 2223], "bonded_neighbours_Å": {"Si8": "Si7 2.31, Si24 2.35, Si20 2.39", "Si145": "H147 1.48, H146 1.48, Si11 2.33, Si12 2.33", "H147": "Si145 1.48"}, "loewdin_charges_e": {"Si8": -0.13, "Si145": 0.32, "H147": -0.03, "mean of all atoms": 0.04}, "gap_eV": {"r²SCAN+rVV10": 0.57, "HSE06-D3(BJ)": 0.92}, "band_edges_from_the_vacuum_eV": {"r²SCAN+rVV10": {"highest_filled": -5.17, "lowest_empty": -4.6}, "HSE06-D3(BJ)": {"highest_filled": -5.32, "lowest_empty": -4.4}}, "dipole_e_Å": -0.18}, {"state": "the surface after the step", "is": "a minimum", "energy_eV": -0.51, "lengths_Å": {"H147–Si8": 1.5, "Si145–H147": 3.27}, "stiff_vibrations_per_cm": [2135, 2152], "bonded_neighbours_Å": {"Si8": "H147 1.50, Si24 2.31, Si20 2.34, Si7 2.41", "Si145": "H146 1.49, Si11 2.29, Si12 2.46, Si7 2.47", "H147": "Si8 1.50"}, "loewdin_charges_e": {"Si8": 0.15, "Si145": 0.23, "H147": -0.05, "mean of all atoms": 0.04}, "gap_eV": {"r²SCAN+rVV10": 0.6, "HSE06-D3(BJ)": 0.97}, "band_edges_from_the_vacuum_eV": {"r²SCAN+rVV10": {"highest_filled": -5.16, "lowest_empty": -4.56}, "HSE06-D3(BJ)": {"highest_filled": -5.32, "lowest_empty": -4.35}}, "dipole_e_Å": -0.11, "other_bonds_since_the_reactants": "Si7–Si145 formed"}]}, "structures": {"about": "Positions in Å of the reacting groups and the atoms that hold them, with the vacuum along +z. The slab is periodic in its plane, so two bonded atoms may be printed a cell apart. The minima and saddles are r²SCAN+rVV10's.", "the surface before the step": "Si7 8.61 4.10 14.16; Si8 10.73 3.92 15.08; Si11 8.31 7.35 14.51; Si12 10.70 7.65 14.82; Si20 11.33 1.97 13.84; Si24 11.39 5.71 13.71; Si145 9.26 7.37 16.64; H146 8.94 8.57 17.45; H147 9.43 6.15 17.47", "the surface after the step": "Si7 8.45 4.43 14.68; Si8 10.80 3.89 14.79; Si11 8.16 7.40 14.39; Si12 10.50 7.40 14.93; Si20 11.40 1.87 13.78; Si24 11.40 5.74 13.56; Si145 8.78 6.28 16.29; H146 8.56 6.36 17.76; H147 11.16 4.03 16.24"}, "run_times": ["relaxations with the learned potential PET-MAD and D3(BJ) (147 atoms): 57 s on 8 vCPUs (AMD EPYC).", "r²SCAN+rVV10 relaxation in our DFT code, with the learned potential PET-MAD choosing the steps, 6 runs (147 atoms): 60 to 164 s each on 16 vCPUs (AMD EPYC, Intel Xeon).", "r²SCAN+rVV10 single point in our DFT code, with a search for lower electronic states, 6 runs (147 atoms): 142 to 650 s each on 16 vCPUs (AMD EPYC, Intel Xeon).", "search for the step's paths with the learned potential PET-MAD and D3(BJ), 2 runs (147 atoms): 514 to 1,943 s each on 16 vCPUs (AMD EPYC, Intel Xeon).", "r²SCAN+rVV10 search for saddles and their ends in our DFT code, with the learned potential PET-MAD choosing the steps, 2 runs (147 atoms): 6,681 to 17,291 s each on 16 vCPUs (AMD EPYC, Intel Xeon).", "search for the lowest product with the learned potential PET-MAD and D3(BJ) (147 atoms): 408 s on 16 vCPUs (AMD EPYC).", "rev-vdW-DF2 single point in our DFT code, with a search for lower electronic states, 2 runs (147 atoms): 61 to 71 s each on 16 vCPUs (AMD EPYC).", "RPBE single point in our DFT code, with a search for lower electronic states, 2 runs (147 atoms): 45 to 129 s each on 16 vCPUs (AMD EPYC, Intel Xeon).", "HSE06-D3(BJ) single point in our DFT code, with a search for lower electronic states (147 atoms): 22 s on one H200.", "HSE06-D3(BJ) single point in our DFT code, with a search for lower electronic states (147 atoms): 582 s on 16 vCPUs (AMD EPYC).", "r²SCAN+rVV10 force constants by finite differences in our DFT code, 2 runs (147 atoms): 549 to 670 s each on 16 vCPUs (AMD EPYC)."]}